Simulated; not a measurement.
{"formula": "Bi2Ge3S6", "space_group": "C2/m", "property": "Seebeck coefficient against doping and temperature", "of": {"carriers": "holes"}, "method": {"name": "Boltzmann equation at a constant relaxation time, on HSE06's bands with spin–orbit coupling, as our own script fitted them to its levels and r²SCAN's", "program": "The DFT code and BoltzTraP2 26.3.1", "known_error": "In our tests on five undoped semimetals at 300 K, it had the wrong sign in two, and missed the measured coefficients by 8 to 79 μV/K, while it gave another, Fe₂VAl, a false gap of about 1 eV. In later tests with the DFT code on ScAs and WSi₂, whose bands overlap by over 1 eV, it had the right signs, and missed their small coefficients by up to 7 μV/K. In our tests on 16 doped crystals with gaps under 1 eV in r²SCAN, it missed 66 measured coefficients by 20 μV/K in the median, and nine in ten by under 70. Our checks add no k-points between the lines that a note describes, so a value can occasionally be off by several times what they show, above all where many bands cross near an edge, as in a supercell."}, "notes": ["The undoped values hang on the gap, and the coefficient above all on the assumption that electrons and holes have the same relaxation time. At 300 K they hold only for a perfect crystal, since a real one's defects can outnumber so few carriers.", "Each mass is that of one parabolic band with as many holes and the same conductivity or Seebeck coefficient. Those are of the holes alone, and count the undoped crystal's own among them.", "The values without an axis are for grains of all orientations side by side. In so low a symmetry the axes are the conductivity's principal ones, which are found anew at each doping and temperature.", "While one sign of carrier conducts, the coefficient depends on how the relaxation time changes with energy, and not on its length. The second set of values has scattering in proportion to the density of states, which in doped crystals missed measurements by more, nearly always falling short, and sometimes had the wrong sign.", "Doping only moves the Fermi level in the static crystal's bands, which is crude at 10²¹ per cm³. Phonon drag and polarons are left out, and whether the crystal can be so doped or so heated isn't calculated.", "The remaining notes are on the crystal's structure and ground state.", "The ground state's two gaps alone don't show whether spin–orbit coupling has inverted the bands.", "Without spin–orbit coupling, the gap in r²SCAN of a compound of Pb, Bi or Po can be far wider than the real one, as it is in PbTe and Bi₂Te₃.", "With spin–orbit coupling a gap in r²SCAN is usually too narrow, unless the bands are inverted, so it needn't be nearer the real one than the gap without."], "caution": "Some of these results are doubtful; see the notes after them.", "structure": {"cell": {"a": 13.635, "b": 3.889, "c": 20.091, "beta": 91.48}, "sites": [["Bi", "4i", 0.1112, 0, 0.3773], ["Bi", "4i", 0.3577, 0, 0.0502], ["Ge", "4i", 0.0734, 0, 0.1273], ["Ge", "4i", 0.2113, 0, 0.7411], ["Ge", "4i", 0.3851, 0, 0.4411], ["S", "2a", 0, 0, 0], ["S", "2c", 0, 0, 0.5], ["S", "4i", 0.1702, 0, 0.2505], ["S", "4i", 0.2244, 0, 0.6186], ["S", "4i", 0.2635, 0, 0.9087], ["S", "4i", 0.4813, 0, 0.343], ["S", "4i", 0.4697, 0, 0.1617]], "relaxed_in": "r²SCAN", "starting_structure": "a guess, made by putting other elements into another crystal's structure, and relaxing or resizing it with learned potentials"}, "values": {"net_doping_per_cm3": [1e+18, 1e+19, 1e+20, 1e+21], "seebeck_coefficient_microvolt_per_K": {"300 K": [351, 185, 117, 23], "600 K": [218, 342, 192, 58], "900 K": [-80, 171, 240, 86]}, "seebeck_coefficient_with_scattering_by_density_of_states_microvolt_per_K": {"300 K": [265, 83, -33, 29], "600 K": [62, 198, 42, 33], "900 K": [-170, -21, 99, 34]}, "seebeck_coefficient_by_axis_microvolt_per_K": {"best conducting": {"300 K": [359, 196, 127, -12], "600 K": [419, 354, 190, 15], "900 K": [-177, 73, 227, 109]}, "second": {"300 K": [346, 178, 112, 54], "600 K": [69, 344, 209, 85], "900 K": [-171, 354, 261, 41]}, "third": {"300 K": [343, 170, 86, 72], "600 K": [118, 305, 166, 113], "900 K": [299, 34, 236, 138]}}, "conductivity_over_relaxation_time_1e18_per_ohm_m_s": {"300 K": [0.076, 0.65, 3.6, 15], "600 K": [0.062, 0.35, 2.7, 14], "900 K": [0.36, 0.39, 2.1, 13]}, "conductivity_over_relaxation_time_by_axis_1e18_per_ohm_m_s": {"best conducting": {"300 K": [0.11, 0.94, 6.2, 22], "600 K": [0.073, 0.53, 4.4, 19], "900 K": [0.54, 0.47, 3.2, 16]}, "second": {"300 K": [0.072, 0.6, 3.0, 18], "600 K": [0.071, 0.32, 2.5, 17], "900 K": [0.33, 0.44, 2.1, 16]}, "third": {"300 K": [0.05, 0.4, 1.6, 4.8], "600 K": [0.042, 0.19, 1.2, 6.1], "900 K": [0.22, 0.25, 0.99, 6.8]}}, "undoped_seebeck_coefficient_microvolt_per_K": {"300 K": -81, "600 K": -129, "900 K": -110}, "undoped_seebeck_coefficient_with_scattering_by_density_of_states_microvolt_per_K": {"300 K": -61, "600 K": -201, "900 K": -182}, "undoped_seebeck_coefficient_by_axis_microvolt_per_K": {"best conducting": {"300 K": -297, "600 K": -263, "900 K": -198}, "second": {"300 K": -17, "600 K": -192, "900 K": -202}, "third": {"300 K": 284, "600 K": 332, "900 K": 297}}, "undoped_conductivity_over_relaxation_time_1e18_per_ohm_m_s": {"300 K": 0.0005, "600 K": 0.059, "900 K": 0.38}, "undoped_conductivity_over_relaxation_time_by_axis_1e18_per_ohm_m_s": {"best conducting": {"300 K": 0.00064, "600 K": 0.086, "900 K": 0.57}, "second": {"300 K": 0.00056, "600 K": 0.059, "900 K": 0.35}, "third": {"300 K": 0.00028, "600 K": 0.033, "900 K": 0.21}}, "undoped_carriers_of_each_sign_per_cm3": {"300 K": 2900000000000000.0, "600 K": 5.4e+17, "900 K": 4.9e+18}, "fermi_level_below_the_valence_band_top_eV": {"300 K": [-0.04, 0.03, 0.13, 0.28], "600 K": [-0.17, -0.06, 0.08, 0.27], "900 K": [-0.22, -0.16, 0.01, 0.26]}, "conductivity_mass_in_electron_masses": {"300 K": [0.37, 0.44, 0.79, 1.9], "600 K": [0.78, 0.82, 1.0, 2.0], "900 K": [1.2, 1.2, 1.4, 2.2]}, "seebeck_mass_in_electron_masses": {"300 K": [0.33, 0.39, 0.94, 0.76], "600 K": [0.72, 0.75, 0.96, 0.99], "900 K": [0.94, 0.95, 1.0, 1.0]}, "highest_power_factor_over_relaxation_time_1e10_W_per_m_K2_s": {"300 K": 5.6, "600 K": 11, "900 K": 15}, "doping_at_that_power_factor_per_cm3": {"300 K": 2e+20, "600 K": 2e+20, "900 K": 3e+20}, "seebeck_coefficient_at_that_power_factor_microvolt_per_K": {"300 K": 97, "600 K": 150, "900 K": 168}, "with_a_coefficient_of_at_least_100_microvolt_per_K": {"highest_power_factor_over_relaxation_time_1e10_W_per_m_K2_s": {"300 K": 5.5}, "doping_at_that_power_factor_per_cm3": {"300 K": 2e+20}, "seebeck_coefficient_at_that_power_factor_microvolt_per_K": {"300 K": 101}}, "gap_of_these_bands_eV": 0.38}, "ground_state": {"method": "r²SCAN", "program": "dft", "energy_above_hull_meV_per_atom": 99, "magnetic_order": "none"}, "notes_on_the_results": {"notes": ["The bands are r²SCAN's, corrected by a fit to HSE06's own levels at 36 k-points. Near the edges the fit misses a point that is left out of it by about 5 meV, on average.", "The bands have a gap of 0.38 eV, against a gap of 0.13 eV in r²SCAN with spin–orbit coupling. HSE06 was made self-consistent on a thin k-mesh, which can widen a narrow gap by about 0.05 eV.", "The sums count the calculated bands' states within 1.2 eV of the band edges, with BoltzTraP2's limit on the Fermi function's argument (fd._FD_XMAX) set to 60. For the second set, our script finds the mean squared velocity at each energy in bins of 0.005 meV, on up to eight randomly shifted k-meshes.", "BoltzTraP2 interpolated the bands from 1,090 k-points that symmetry leaves distinct, and misses further points near the edges by about 1 meV. The crystal's lattice planes lie up to 20.1 Å apart, so each k-point near a band edge was put on a line of 16 across the zone, at right angles to those planes. As a check, the sums were repeated with lines of half as many, and with a Fourier series that is smoother from one line to the next, each time with other random shifts. That changes the given tables of Seebeck coefficients and conductivities by 3% or less, with a coefficient's size taken as at least 86 μV/K and at most 500.", "The undoped crystal's own electrons and holes change the coefficient by 10 μV/K or more up to 10¹⁸ per cm³ at 600 K and up to 10¹⁹ at 900 K, and the second set's often at heavier doping and lower temperature too. Those values, of which some even have their sign reversed, hang on the gap, and on giving electrons and holes the same relaxation time.", "The highest power factor is sought among the dopings of 10¹⁷ to 10²¹ per cm³ that give the coefficient the carriers' own sign, and leave the Fermi level within 0.5 eV of the gap. At 300 K its coefficient is under 100 μV/K in size, so the carriers' own conduction of heat would leave a poor thermoelectric."]}, "run_times": {"this_property": ["r²SCAN+SOC single point with band energies, 6 runs (22 atoms, 48 k-points): from 19 s (bands at 5 k-points) to 64 s (bands at 58 k-points) on 16 vCPUs (AMD EPYC), summing to 4.0 min.", "Gaussian-process model of a hybrid's correction to the bands, 3 runs: 1 s each on 4 vCPUs (Intel Xeon), summing to 3 s.", "HSE06+SOC single point with band energies, 5 runs (22 atoms, 12 k-points, bands at 6 k-points, light settings): 94 s to 2.1 min each on 32 vCPUs (AMD EPYC), summing to 10 min.", "r²SCAN+SOC single point with band energies, 14 runs (22 atoms, 48 k-points): from 1.7 min (bands at 69 k-points) to 5.1 min (bands at 68 k-points) on 16 vCPUs (Intel Xeon), summing to 42 min.", "BoltzTraP2, band interpolation and Boltzmann transport, 3 runs (22 atoms, 10 bands): from 9 s (554 irreducible k-points) to 43 s (1,090 irreducible k-points) on 4 vCPUs (AMD EPYC), summing to 89 s.", "Together these used 18 vCPU-hours."]}}